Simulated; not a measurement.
{"formula": "Ba3Ce2PaP6", "space_group": "C2/m", "property": "orbital make-up of the electronic states", "method": {"name": "r²SCAN+rVV10, with Löwdin's projections of the states", "program": "our DFT code", "known_error": "In our tests on 61 crystals, our DFT code and VASP agreed within 0.05 eV on a centre and 1 point on a share nine times in ten, but another choice of orbitals often changes a share by 10 to 60% of itself, and typically moves a centre by 0.1 eV, or by 0.3 for an early metal's d and 0.7 for a metal's p."}, "notes": ["Our DFT code projects the states on free atoms' orbitals, made orthogonal by Löwdin's method, and our own script averages over energy, so counts and shares are approximate.", "A shell's centre is the mean energy of the middle 80% of its filled states, over all its element's atoms, and its marks are the means around their 10% and 90% points. Its count includes its share of the bonds, so a formally empty shell has one too.", "Energies are from the Fermi level, and states are counted down to −12 eV, or −17 for Ba 5p, Ce 5d, Pa 6d and P 3p. A shell may have gaps between its marks, so its centre is a mean and needn't be a level. Weight in a distant band can pull a mark far out, and the centre too.", "In reality the 5f states of Pa are much changed by spin–orbit coupling and by correlation, which are left out, so their figures are only a rough guide.", "Densities of states are of both spins, and are converged to about 5%, except beside narrow peaks and in dips. Those at the Fermi level are averaged over about 0.1 eV, so beside a steep edge they take in its tail.", "Most metals' empty p shells aren't projected on, so their neighbours' counts and shares take in part of that weight.", "The empty d shell of Ba is projected on for the shares, and not for the counts.", "The d shells of Ba, Ce and Pa are wide enough to take in part of the neighbours' states, so their weight in the filled states and at the Fermi level can be too high.", "These states are calculated without spin–orbit coupling, which would split Ba 5p and Ce 4f.", "The remaining notes are on the crystal's structure and ground state.", "Few compounds of Pa have been made, so a missing competing phase is likelier than usual.", "r²SCAN leaves the 4f electron of trivalent Ce at the Fermi level, which can make an insulator a metal. A partly filled 4f shell has several states in r²SCAN, and a calculation can end in one that is up to 0.1 eV per atom above the lowest.", "r²SCAN+rVV10 can give a metal moments that are too large, or that the real one lacks, and can choose the wrong order."], "caution": "The crystal's structure or ground state is in some doubt; see the notes after the results.", "values": {"filled_shells": {"Ba 5p": {"electrons_per_atom": 6.0, "centre_eV": -13.11, "lower_mark_eV": -13.5, "upper_mark_eV": -12.3}, "Ce 5d": {"electrons_per_atom": 2.1, "centre_eV": null, "lower_mark_eV": null, "upper_mark_eV": -1.2}, "Ce 4f": {"electrons_per_atom": 1.0, "centre_eV": -0.54, "lower_mark_eV": -1.6, "upper_mark_eV": 0.0}, "Pa 6d": {"electrons_per_atom": 3.0, "centre_eV": null, "lower_mark_eV": null, "upper_mark_eV": -1.5}, "Pa 5f": {"electrons_per_atom": 1.5, "centre_eV": -1.15, "lower_mark_eV": -2.8, "upper_mark_eV": -0.8}, "P 3p": {"electrons_per_atom": 4.1, "centre_eV": -1.7, "lower_mark_eV": -2.8, "upper_mark_eV": -0.9}}, "states_at_the_fermi_level_per_eV_per_atom": 0.89, "mean_states_per_eV_per_atom_in_ranges_from_the_fermi_level": {"−1.5 to 0 eV": 0.86, "−0.3 to 0 eV": 0.26, "0 to 0.3 eV": 0.31, "0 to 1.5 eV": 1.97}, "shares_at_the_fermi_level_percent": {"Ce 4f": 97, "Ba 5d": 1, "P 3p": 1}, "states_at_the_fermi_level_per_eV_per_atom_of_its_element": {"Ba 5d": 0.034, "Ce 5d": 0.019, "Ce 4f": 5.2, "Pa 6d": 0.013, "Pa 5f": 0.05, "P 3p": 0.01}}, "structure": {"cell": {"a": 7.396, "b": 12.808, "c": 7.684, "beta": 108.7}, "sites": [["Ba", "2a", 0, 0, 0], ["Ba", "4g", 0, 0.3309, 0], ["Ce", "4h", 0, 0.1663, 0.5], ["Pa", "2d", 0, 0.5, 0.5], ["P", "4i", 0.2484, 0, 0.7058], ["P", "8j", 0.2284, 0.3397, 0.7046]], "relaxed_in": "r²SCAN+rVV10", "starting_structure": "a calculated one from the Alexandria database"}, "ground_state": {"method": "r²SCAN+rVV10", "program": "our DFT code", "energy_above_hull_meV_per_atom": 0, "magnetic_order": "ferromagnetic", "kind_of_order_is_decided_in_this_method": false}, "notes_on_the_results": {"notes": ["Part of Ce 5d lies far down, among the s bands, which pull its lower mark down to −9.0 eV, and can pull its centre too, which comes out at −2.70 eV, so neither is given as a value.", "Part of Pa 6d lies far down, among the s bands, which pull its lower mark down to −9.2 eV, and can pull its centre too, which comes out at −3.30 eV, so neither is given as a value.", "Within 1.5 eV of the Fermi level the density of states, per eV and atom and averaged over about 0.1 eV, is highest (6.02) at +1.15 eV. It stays above half of that from +1.02 to +1.33 eV. Unaveraged, it is under 0.002, as in a gap or a very light band, from about −0.57 to −0.07 eV.", "The remaining notes are on the crystal's structure and ground state.", "The magnetic order is undecided, since the lowest states are too close to rank with confidence.", "The ground state's Fermi level lies less than 0.1 eV above a gap of about 0.5 eV, with 1 electron between them for every 12 atoms. DFT can miss strong correlation in the 5f bands of protactinium, so the real states at the Fermi level may be quite different."]}, "run_times": {"this_property": ["Our DFT code, r²SCAN+rVV10 single point with density of states, 2 runs (12 atoms, 180 k-points, 1,089-point k-mesh for the density of states, spin-polarised): 3.3 to 3.7 min each on 16 vCPUs (Intel Xeon).", "Of these, the runs added for the analysis of the shells (methods run: r²SCAN+rVV10) used 59 vCPU-minutes.", "Of these, the runs added for the analysis of the Fermi level (methods run: r²SCAN+rVV10) used 53 vCPU-minutes.", "A calculation may also rest on runs that weren't added for it."]}}